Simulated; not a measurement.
{"formula": "Zr4ZnC2S", "space_group": "P-6m2", "property": "plasma frequency and Fermi velocity", "method": {"name": "r²SCAN", "program": "The DFT code and BoltzTraP2 26.3.1", "known_error": "In our tests on 28 metals, its plasma frequencies missed the measured ones by 13% in the median and were mostly too high, most of all in the magnets Fe and FeSn, at 1.7 and 2.6 times the measured."}, "notes": ["BoltzTraP2 interpolated the bands from 840 irreducible k-points. The sums over the Fermi surface are at 300 K, without spin–orbit coupling. The plasma frequency is Drude's, unscreened. All electrons are taken to have one mean free path λ, which isn't calculated. Correlations that make electrons heavier are left out."], "values": {"plasma_frequency_eV": 3.29, "rms_fermi_velocity_1e5_m_per_s": 3.57, "resistivity_times_mean_free_path_1e-16_ohm_m2": 18.5, "lowest_plasma_frequency_eV": 1.75, "highest_plasma_frequency_eV": 3.84, "resistivity_times_mean_free_path_along_best_axis_1e-16_ohm_m2": 14.3, "resistivity_times_mean_free_path_along_worst_axis_1e-16_ohm_m2": 44.7}, "structure": {"cell": {"a": 3.376, "c": 13.239}, "sites": [["Zr", "2g", 0, 0, 0.3614], ["Zr", "2h", "1/3", "2/3", 0.1728], ["Zn", "1a", 0, 0, 0], ["C", "2i", "2/3", "1/3", 0.2667], ["S", "1d", "1/3", "2/3", 0.5]], "relaxed_in": "r²SCAN", "starting_structure": "a calculated one from the Open Quantum Materials Database"}, "ground_state": {"method": "r²SCAN", "program": "dft", "energy_above_hull_meV_per_atom": 60, "magnetic_order": "none"}, "notes_on_the_results": {"notes": ["The plasma frequency is 3.84 eV in the ab plane and 1.75 along c, with a root mean square of 3.29. On their own k-mesh, these sums have 0.53 states per eV and atom at the Fermi level.", "The resistivity times λ is 14.3 × 10⁻¹⁶ Ω m² in the ab plane and 44.7 along c, with a harmonic mean of 18.5."]}, "run_times": {"this_property": ["r²SCAN single point with band energies, 2 runs (8 atoms, 432 k-points): 12 s (bands at 120 k-points) and 26 s (bands at 72 k-points) on 4 vCPUs.", "r²SCAN single point with band energies, 5 runs (8 atoms, 432 k-points): from 10 s to 14 s (both of those: bands at 320 k-points) on 16 vCPUs (AMD EPYC), summing to 57 s.", "BoltzTraP2, band interpolation and Boltzmann transport, 4 runs (8 atoms, 4 bands): from 3 s (72 irreducible k-points) to 8 s (840 irreducible k-points) on 4 vCPUs (AMD EPYC), summing to 17 s.", "Together these used 19 vCPU-minutes."]}}